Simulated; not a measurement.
{"formula": "Y5UN6", "space_group": "C2/m", "property": "band gap", "method": {"name": "HSE06, without phonons or spin–orbit coupling", "program": "dft", "known_error": "In our tests HSE06 left no gap in two magnets that are measured to have one of about 1 eV or more."}, "notes": ["The calculation keeps the crystal's symmetry, so it could miss a gap that needs orbitals or charges to order, or atoms to pair.", "The remaining notes are on the crystal's structure and ground state.", "A partly filled 5f shell has several states in r²SCAN, and a calculation can end in one that is up to 0.1 eV per atom above the lowest, with another gap and another ranking of the magnetic orders. In our tests, r²SCAN's volumes for metals with moments on uranium ran from 4% too small to 7% too large. In our tests against measurement, r²SCAN bound U₂N₃ too strongly, by 0.12 to 0.15 eV per atom, though it had UN's formation energy right.", "DFT can miss strong correlation in the 5f bands of uranium, so the real states at the Fermi level may be quite different.", "r²SCAN can give a metal moments that are too large, or that the real one lacks, and can choose the wrong order."], "caution": "The crystal's structure or ground state is in some doubt; see the notes after the results.", "values": {"band_gap_eV": 0.0}, "structure": {"cell": {"a": 5.979, "b": 10.355, "c": 5.976, "beta": 109.42}, "sites": [["Y", "2a", 0, 0, 0], ["Y", "4g", 0, 0.3317, 0], ["Y", "4h", 0, 0.1664, 0.5], ["U", "2d", 0, 0.5, 0.5], ["N", "4i", 0.2627, 0, 0.7394], ["N", "8j", 0.2398, 0.3409, 0.742]], "relaxed_in": "r²SCAN", "starting_structure": "a calculated one from the Alexandria database"}, "ground_state": {"method": "r²SCAN", "program": "dft", "energy_above_hull_meV_per_atom": 0, "band_gap_eV": 0.0, "band_gap_with_spin_orbit_eV": 0.0, "magnetic_order": "ferromagnetic", "kind_of_order_is_decided_in_this_method": false}, "notes_on_the_results": {"notes": ["Neither spin has a gap at the Fermi level in HSE06.", "The remaining notes are on the crystal's structure and ground state.", "The ground state's moments on uranium are the spins alone, without the orbital moments that spin–orbit coupling brings. The real moments on uranium, and their order, may be quite different, and in many such metals they vanish.", "The magnetic order is undecided, since the lowest states are too close to rank with confidence."]}, "run_times": {"this_property": ["HSE06 single point with band energies (12 atoms, 100 k-points, bands at 8 k-points, spin-polarised): 3.0 min on 16 vCPUs (AMD EPYC).", "PBEsol+U single point, 4 runs (12 atoms, 20 k-points, spin-polarised): 5 to 88 s each on 4 vCPUs, summing to 3.4 min.", "PBEsol+U search for the lowest filling of the orbitals (12 atoms, 20 k-points, spin-polarised, light settings): 1.7 min on 4 vCPUs (Intel Xeon Platinum 8375C).", "HSE06 single point, with its SCF unconverged, 2 runs (12 atoms, 100 k-points, spin-polarised): 58 s to 3.7 min each on 16 vCPUs (Intel Xeon).", "Together these used 2.4 vCPU-hours."]}}